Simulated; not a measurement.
{"formula": "Zn2SeS", "space_group": "R3m", "property": "point defect", "of": {"defect": "F on Se's site"}, "method": {"name": "DD-RSH-CAM supercell at one k-point, with the atoms held where r²SCAN left them after a search in PBEsol, and corrected for its size", "program": "VASP 6.6.1, with our DFT code for the band gap and the permittivities, and pydefect 0.10.1 for the correction", "known_error": "Seventeen donors' levels were 0.19 eV from measured ones on average, but the six deeper than 0.1 eV were 0.4 off and the worst 1.7."}, "notes": ["Charges from +1 to −1 were calculated, in a supercell of 48 atoms whose images lie 10.3 Å apart. There, at one mean-value k-point, away from Γ, VASP relaxed ten defect structures with PBEsol, and then, with r²SCAN, the best at each charge that the defect held. A relaxation stops, often at its first step in the second functional, once it is predicted to gain under 4 meV more in the first or 8 meV in the second, and that gain is counted. One that runs out of steps may have up to 50 meV left. The size correction (after Kumagai and Oba) uses a static permittivity of 9.0 to 9.1 by axis.", "Only the nearest neighbours are listed, so longer bonds may be left out.", "The remaining notes are on the crystal's structure and ground state.", "The gap in r²SCAN is typically 20 to 30% too narrow, by our tests."], "caution": "Some of these results are doubtful; see the notes after them.", "values": {"host_band_gap_eV": 3.23, "stable_charges": [1, -1], "transition_levels": [{"charges": "+1/-1", "above_valence_band_eV": 2.57, "below_conduction_band_eV": 0.66}]}, "structure": {"cell": {"a": 3.908, "c": 19.163}, "sites": [["Zn", "3a", 0, 0, 0], ["Zn", "3a", 0, 0, 0.4926], ["Se", "3a", 0, 0, 0.6207], ["S", "3a", 0, 0, 0.1216]], "relaxed_in": "r²SCAN", "starting_structure": "a calculated one from the Materials Project"}, "ground_state": {"method": "r²SCAN", "program": "our DFT code", "energy_above_hull_meV_per_atom": 13, "magnetic_order": "none"}, "notes_on_the_results": {"notes": ["VASP then ran DD-RSH-CAM on three of the defect's structures and on the perfect cell, with the atoms held. Those are the states that were stable in r²SCAN or might become so, and the hybrid hasn't tested any other charge. The valence-band top is the perfect cell's highest level, moved by r²SCAN's step from its k-point to the true top, and the gap of 3.2 eV is DD-RSH-CAM's by our DFT code. DD-RSH-CAM's share of exact exchange falls from 100% at short range to 17% at long range, which is the inverse of the crystal's electronic permittivity, and is half way between at 0.4 Å.", "As the Fermi level rises through the gap, the defect's charge goes from +1 to −1. (+1/−1) lies 2.57 eV above the valence-band top and 0.66 eV below the conduction-band bottom. It takes more than one electron at once (negative U), and there the charge 0 lies 0.36 eV higher.", "Counting from the valence-band top, the study from r²SCAN's energies, in HSE06's gap of 2.6 eV, has (+1/−1) at 2.06 eV. That puts (+1/−1) 0.55 eV below HSE06's conduction-band bottom.", "At a charge of +1, it has 3 Zn at 2.10 to 2.39 Å, where Se had 4 Zn at 2.42 to 2.45 Å (of which 1 Zn is now 3.59 Å away), and lies 0.6 Å off the site. At a charge of −1, it has 2 Zn at 1.99 Å, where Se had 4 Zn at 2.42 to 2.45 Å (of which 2 Zn are now 2.85 Å away), and lies 1.2 Å off the site, and 2 Zn atoms have moved 0.7 Å towards the defect's site.", "Another form of this crystal is 3 meV per atom lower, so this one may be unstable to a distortion that this supercell can't hold."]}, "run_times": {"this_property": ["Our DFT code, r²SCAN DFPT permittivity and Born charges with their ground state (4 atoms, 196 k-points, further k-points of its own for the field's response): 28 s on 4 vCPUs (AMD EPYC).", "Our DFT code, RPA@r²SCAN dielectric matrix at one q-point with its ground state (4 atoms, 4 k-points, 758 empty bands, 150 eV screening cutoff): 7 s on 4 vCPUs (AMD EPYC).", "Our DFT code, DD-RSH-CAM single point (4 atoms, 108 k-points): 15 s on 16 vCPUs (AMD EPYC).", "Our DFT code, r²SCAN single point (4 atoms, 108 k-points): 5 s on 4 vCPUs (AMD EPYC).", "Our DFT code, HSE06 single point (4 atoms, 108 k-points): 12 s on 16 vCPUs (AMD EPYC).", "Our DFT code, r²SCAN single point with band energies (4 atoms, 256 k-points, bands at 4 k-points): 6 s on 4 vCPUs (AMD EPYC).", "Our DFT code, r²SCAN DFPT Γ-point phonons, permittivity and Born charges with their ground state (4 atoms, 196 k-points, further k-points of its own for the field's response): 41 s on 4 vCPUs (AMD EPYC).", "pydefect, finite-size charge corrections, 11 runs: 2 to 3 s each on 4 vCPUs (AMD EPYC), summing to 25 s.", "Its runs, timed or not, include those on the perfect crystal, and the semilocal search for the defect's structures."]}}